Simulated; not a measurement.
{"formula": "Sr3Fe2ZrO9", "space_group": "P-3m1", "property": "magnetic ground state among collinear orders", "method": {"name": "r²SCAN+U (U = 2.5 eV on Fe)", "program": "dft", "known_error": "On oxides and halides with a U in our tests, it told rightly whether a magnet has a net moment or is an antiferromagnet in 158 of 184, missed measured ordered moments by 0.3 μB on average, and gave an order to 10 of 11 that really have none. Its competing phases and elements may have used one too. Put on one zero, their energies agreed within 0.13 meV per atom in nine of ten, but about one magnetic run in fifty ended in another state."}, "notes": ["The moments are spins alone, and a site's is that within a sphere whose radius is about 0.4 of its atom's shortest bond.", "A label such as O2 counts that element's sites, in the structure's order.", "The polarisation is averaged over about 0.1 eV."], "caution": "Some of these results are doubtful; see the notes after them.", "values": {"magnetic_order": "ferromagnetic", "kind_of_order_is_decided_in_this_method": true, "net_moment_μB_per_formula_unit": 8.0, "magnetisation_T": 0.51, "site_moments_μB": {"Fe": 3.48, "O2": 0.06}, "spin_polarisation_at_fermi_level_percent": 100, "whole_band_gap_of_the_insulating_spin_eV": 1.71, "list_of_orders": [{"order": "parallel spins", "energy_meV_per_magnetic_atom": 0}, {"order": "spins opposed in none of the Fe–Fe pairs at 3.91 Å and all at 5.64 Å", "energy_meV_per_magnetic_atom": 17.5}, {"order": "spins opposed in 1/6 of the Fe–Fe pairs at 3.91 Å and 1/3 at 5.64 Å", "energy_meV_per_magnetic_atom": 63}, {"order": "spins opposed in 1/3 of the Fe–Fe pairs at 3.91 Å and 2/3 at 5.64 Å", "energy_meV_per_magnetic_atom": 75}, {"order": "spins opposed in all of the Fe–Fe pairs at 3.91 Å and none at 5.64 Å", "energy_meV_per_magnetic_atom": 338}]}, "structure": {"cell": {"a": 5.574, "c": 6.845}, "sites": [["Sr", "1a", 0, 0, 0], ["Sr", "2d", "1/3", "2/3", 0.3203], ["Fe", "2d", "1/3", "2/3", 0.8379], ["Zr", "1b", 0, 0, 0.5], ["O", "3e", 0.5, 0, 0], ["O", "6i", 0.1719, 0.8281, 0.6766]], "relaxed_in": "r²SCAN+U (U = 2.5 eV on Fe)", "starting_structure": "a calculated one from the Alexandria database"}, "ground_state": {"method": "r²SCAN+U", "program": "dft", "energy_above_hull_meV_per_atom": 29}, "notes_on_the_results": {"notes": ["By their coarse meshes of k-points, the list's energies can be several meV off.", "The pairs that O bridges at over 140° are Fe–O–Fe at 3.91 Å (180°).", "This is the lowest state found from ten collinear starts. The list's distances and energies, per Fe, are from rougher runs with fewer k-points, on the structure relaxed from parallel spins. With the two compared states relaxed and with the full k-points, the best other state lies 19.4 meV per Fe higher. The list leaves out further states, from +103 up.", "The Fe ions lie on a symmetry axis and, by a rough count from the net moment, may have their d level partly filled, and no run started from a Jahn–Teller distortion that alternates from ion to ion. So r²SCAN+U could have missed a gap that needs such a distortion, or an order of the orbitals or charges.", "The electrons with a U may settle in several states, and this is the lowest that a search found in this cell.", "It is a half-metal, with its gap in the minority spin.", "The crystal comes out as a metal with its U, which suits insulators: a U favours moments, and an order of charges or orbitals that would open a gap can be missed."]}}